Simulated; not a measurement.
{"molecule": "FeBr(CO)2", "what": "The cross section and rate for the ionisation of bromodicarbonyliron by electrons, with its polarisability, in the gas", "formula": "C2BrFeO2", "ligands": {"CO": "carbonyl"}, "about": "Each species is calculated as one molecule in vacuum, in its lowest form found. Molecules are chosen to fill series, and some have never been made.", "series": ["The ions of MBr(CO)2, in the gas", "The ions of Fe(CO)2X, in the gas", "The ions of FeBrₙ(CO)2, in the gas", "The ions of FeBr(CO)ₙ, in the gas"], "method": {"structure": "The lowest form found of the neutral, a quartet, from starts that the learned potential OrbMol-v2 proposed. It was relaxed in ωB97X-D3(BJ), in PySCF.", "cross_section": "The binary-encounter-Bethe (BEB) model of Kim and Rudd (Phys. Rev. A 50, 3954), a formula with no fitted constant, on the binding and kinetic energies of Hartree–Fock orbitals from PySCF 2.15.1. Those are in def2-TZVP. The level with the largest share (75%) of the orbital that ωB97X-D3(BJ)'s ion lacks is moved to ωB97M-V's vertical ionisation energy, as is any that lies above that, and the others keep Hartree–Fock's energies, which are often too deep. The rates depend strongly on those levels, so they're rougher than the peak. It's the total over all the ions that a collision gives, but leaves out excitation followed by autoionisation. Orbitals of like energies are listed together. Atoms beyond Ne have that basis uncontracted, and SBKJC core potentials, after Huo and Kim (Chem. Phys. Lett. 319, 576). Ionisation from those cores is left out.", "on_G₀W₀'s_levels": "The same sum, on ωB97X-D3(BJ)'s orbitals in that basis, with their binding energies from PySCF's G₀W₀ (density-fitted, by analytic continuation), and with no level moved. Each estimates a band of the photoelectron spectrum, without spin–orbit coupling, though beyond about 20 eV a real band often breaks up into satellites. Levels that DFT puts deeper than 40 eV only keep DFT's energies, and are marked so. A level's make-up is Löwdin's, in the free atoms' orbitals. Each spin has levels of its own, which only roughly stand for the ion's multiplets.", "dipole_and_polarisability": "ωB97M-V without its VV10 term, in PySCF, with all electrons in x2c-TZVPPall and diffuse functions. The polarisability is the electronic part alone, from the dipole in small static fields."}, "checks_against_measurements": ["On 1 measured peak cross section of a transition metal's compound, BEB on Hartree–Fock's levels is off by 0.30 Å² (2.0%), but that is too few to judge. BEB on G₀W₀'s levels is off by 9.7%.", "The rates, and the cross sections away from the peak, aren't checked.", "On 23 measured first photoelectron bands of transition metals' compounds (mostly closed shells), G₀W₀ is off by a mean of 0.25 eV (2.6%) and at most 0.7 eV, which passes the limit of 5% that was set beforehand. Their deeper levels aren't checked.", "On 16 measured polarisabilities (of hydrides, halides, three metallocenes and OsO4), ωB97M-V is off by a mean of 0.31 Å³ (3.6%), which passes the limit of 6% that was set beforehand, as do its trends. It had no case like this one, so this counts as unchecked."], "doubts": ["Some of these results are doubtful; see the notes after them."], "vertical_ionisation_energy_eV": {"ωB97M-V": 8.2, "PBE0-D3(BJ)": 8.25, "r²SCAN-D4": 8.42, "B2GP-PLYP-D3(BJ)": 8.19, "CCSD(T)": 8.08}, "Hartree–Fock_orbitals_[binding_eV,kinetic_eV,electrons]": [[7.0, 50.3, 1, "moved to the ionisation energy"], [10.5, 25.7, 1], [10.6, 17.4, 2], [10.6, 20.2, 1], [11.4, 29.1, 1], [11.9, 22.2, 1], [12.6, 167.0, 1], [15.1, 101.5, 1], [16.5, 123.1, 1], [16.6, 164.2, 1], [17.6, 63.0, 2], [17.6, 67.3, 1], [18.0, 52.4, 3], [18.1, 78.2, 1], [18.9, 55.0, 2], [19.0, 46.4, 1], [19.0, 174.8, 2], [19.7, 105.2, 1], [20.4, 133.7, 1], [22.6, 72.5, 3], [22.9, 66.9, 1], [26.7, 13.7, 1], [26.8, 15.3, 1], [41.9, 78.3, 4], [68.4, 102.2, 1], [69.9, 102.4, 2], [80.7, 105.0, 2], [82.5, 105.8, 1], [110.8, 55.7, 1], [120.8, 56.7, 1], [310.0, 436.1, 4], [562.8, 794.4, 4]], "BEB_cross_section_Å²": {"10 eV": 0.142, "12 eV": 0.758, "15 eV": 2.15, "20 eV": 4.24, "30 eV": 7.74, "50 eV": 10.8, "70 eV": 11.6, "100 eV": 11.6, "200 eV": 9.72, "500 eV": 6.06, "1000 eV": 3.78}, "its_peak": {"eV": 82, "Å²": 11.7}, "BEB_rate_coefficient_for_Maxwellian_electrons_m³_per_s": {"kT = 2 eV": {"value": 3.9e-16, "with_the_methods'_highest_and_lowest_ionisation_energies": [3.7e-16, 4.1e-16]}, "kT = 3 eV": {"value": 2.8e-15, "with_the_methods'_highest_and_lowest_ionisation_energies": [2.7e-15, 2.9e-15]}, "kT = 5 eV": {"value": 1.7e-14, "with_the_methods'_highest_and_lowest_ionisation_energies": [1.6e-14, 1.7e-14]}, "kT = 10 eV": {"value": 8.1e-14, "with_the_methods'_highest_and_lowest_ionisation_energies": [8e-14, 8.1e-14]}}, "on_G₀W₀'s_levels": {"G₀W₀_levels_[binding_eV,kinetic_eV,electrons,make-up]": [[7.9, 102.7, 1, "52% Fe 3d"], [8.3, 158.9, 1, "89% Fe 3d"], [9.0, 66.6, 1, "74% Br 4p"], [9.6, 31.9, 1, "92% Br 4p"], [9.6, 74.7, 1, "53% Br 4p, 28% Fe 3d"], [9.8, 19.4, 2, "96% Br 4p"], [10.5, 168.5, 1, "88% Fe 3d"], [10.7, 125.7, 1, "58% Fe 3d, 22% Br 4p"], [10.9, 45.8, 1, "73% Br 4p, 20% Fe 3d"], [11.1, 149.1, 1, "75% Fe 3d"], [11.6, 138.5, 1, "72% Fe 3d, 23% Br 4p"], [11.7, 173.2, 1, "91% Fe 3d"], [15.7, 53.2, 1, "41% C 2s, 30% C 2p"], [16.0, 75.2, 1, "29% C 2s, 25% Fe 3d"], [16.6, 48.3, 1, "29% C 2p, 26% C 2s"], [17.0, 55.3, 6, "61% O 2p, 28% C 2p"], [17.1, 54.6, 3, "67% O 2p, 29% C 2p"], [20.0, 69.9, 4, "52% O 2p, 20% C 2s"], [22.5, 14.2, 2, "94% Br 4s"], [36.1, 79.5, 4, "57% O 2s"], [61.6, 102.5, 3, "99% Fe 3p", "DFT's"], [65.9, 104.1, 3, "99% Fe 3p", "DFT's"], [97.0, 55.6, 1, "98% Fe 3s", "DFT's"], [101.1, 56.2, 1, "98% Fe 3s", "DFT's"], [283.9, 435.4, 4, "99% C 1s", "DFT's"], [526.4, 793.7, 4, "100% O 1s", "DFT's"]], "BEB_cross_section_Å²": {"8 eV": 0.00268, "10 eV": 0.275, "12 eV": 1.26, "15 eV": 2.81, "20 eV": 5.28, "30 eV": 9.33, "50 eV": 12.8, "70 eV": 13.9, "100 eV": 13.9, "200 eV": 11.7, "500 eV": 7.36, "1000 eV": 4.6}, "its_peak": {"eV": 84, "Å²": 14.0}, "BEB_rate_coefficient_for_Maxwellian_electrons_m³_per_s": {"kT = 2 eV": 5.8e-16, "kT = 3 eV": 3.9e-15, "kT = 5 eV": 2.1e-14, "kT = 10 eV": 9.9e-14}, "agreement": "Its first level, at 7.94 eV, is 3% below ωB97M-V's vertical ionisation energy. Its peak is 19% above that on Hartree–Fock's levels, and its rate at kT = 3 eV is 37% above theirs."}, "in_ωB97M-V": {"dipole_moment_D": 4.41, "mean_polarisability_Å³": 13.0}, "atoms_in_ωB97X-D3(BJ)_Å": "Fe 0.000 0.000 0.000; Br 1.374 -1.306 -1.312; C -0.202 1.923 -0.203; O -0.270 3.038 -0.377; C -1.094 -0.694 1.453; O -1.702 -1.168 2.280", "notes_on_the_results": {"doubts": ["The methods disagree on the spin of FeBr(CO)2: the doublet is lower in r²SCAN-D4 and B2GP-PLYP-D3(BJ), by up to 0.14 eV. The relaxed FeBr(CO)2 is taken as the quartet in every method.", "In the reference determinant of B2GP-PLYP-D3(BJ), FeBr(CO)2 is a mixture of spins (⟨S²⟩ is 4.08, against 3.75 for a pure quartet), which makes B2GP-PLYP-D3(BJ) less sure."]}, "run_times": ["ωB97X-D3(BJ) relaxations of a neutral species, with its vibrations, and its single points in four functionals and with spin–orbit coupling, and its ions at that structure, its Hartree–Fock orbitals and its dipole in small fields, in PySCF (6 atoms): 3,037 s on 4 vCPUs (AMD EPYC).", "ωB97X-D3(BJ) single points of a neutral and its cation, with the neutral's Hartree–Fock orbitals and G0W0 levels, in PySCF (6 atoms): 167 s on 4 vCPUs (Intel Xeon)."]}